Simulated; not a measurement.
{"formula": "YZn3", "space_group": "Pnma", "property": "relaxed structure and formation energy", "method": {"name": "r²SCAN", "program": "dft", "known_error": "On alloys and other crystals with few anions or none in our tests, it missed measured formation enthalpies by 0.05 eV per atom and volumes by 1.5% on average. Its competing phases and elements may have used one too. Put on one zero, their energies agreed within 0.13 meV per atom in nine of ten, but about one magnetic run in fifty ended in another state."}, "notes": ["The hull is built from a list of measured and predicted phases of these elements, in the same method. Most of those were relaxed by a learned potential and then loosely by DFT, which in a few left the potential's cell as it was.", "In our tests the cohesive energies of 22 transition metals missed by 0.4 eV per atom on average, and a compound carries its elements' errors in proportion.", "The states at the Fermi level are averaged over about 0.1 eV.", "A label such as Zn1 counts that element's sites, in the structure's order.", "The formation energy is relative to hcp Y (ferromagnetic in r²SCAN, unlike the real metal; the moments lower it by about 40 meV per atom) and hcp Zn."], "values": {"formation_energy_eV_per_atom": -0.407, "energy_above_hull_meV_per_atom": 0, "cohesive_energy_eV_per_atom": 2.54, "band_gap_eV": 0.0, "states_at_fermi_level_per_eV_per_atom": 0.42, "unenhanced_sommerfeld_coefficient_mJ_per_K2_per_mol_of_atoms": 1.0, "density_g_per_cm3": 6.56, "volume_Å3_per_atom": 18.03, "magnetic_order": "none", "dimensions_of_bonding": 3, "is_polar": false, "nearest_neighbours_Å": {"Zn–Zn": 2.54, "Y–Zn": 2.97}, "neighbours": {"Y": "14 Zn at 2.97 to 3.41 Å", "Zn1": "5 Zn at 2.54 to 2.80 Å and 5 Y (2 at 2.97 and 3 at 3.19 Å)", "Zn2": "6 Zn at 2.57 to 2.80 Å and 4 Y (3 at 2.98 and 1 at 3.17 Å)", "Zn3": "7 Zn (5 at 2.54 to 2.76 and 2 at 3.09 Å) and 5 Y (2 at 3.07, 1 at 3.12 and 2 at 3.41 Å) [distorted cuboctahedron]"}, "shortest_distances_of_other_pairs_Å": {"Y–Y": 3.78}, "lowest_mixture_of_other_formulas": [{"formula": "Y3Zn11", "space_group": "Immm", "share_of_atoms": 0.7, "formation_energy_eV_per_atom": -0.381, "structure_is_from": "the Materials Project"}, {"formula": "YZn2", "space_group": "Imma", "share_of_atoms": 0.3, "formation_energy_eV_per_atom": -0.453, "structure_is_by_analogy": true}], "energy_above_that_mixture_meV_per_atom": -4}, "measured": ["Measured at an unlisted temperature: a = 6.690 Å, b = 4.405 Å and c = 10.111 Å (Michel and Ryba, Acta Crystallographica B 24, 1267, 1968; COD 2106397). The relaxed volume is 3.2% smaller. In the measured cell, the relaxed fractional coordinates put every atom within 0.08 Å of its measured place.", "The measured enthalpy of formation is −0.41 ± 0.02 eV per atom, extrapolated from higher temperatures, at 298 K, from the vapour pressure of zinc, taken here to be of the form with space group Pnma (Chiotti et al., 1963).", "A measured enthalpy of formation is usually for about 298 K, and from the elements in their standard states. It includes zero-point motion and the heat that the compound and its elements take up from 0 K, which a calculated formation energy leaves out.", "Measured: formation enthalpy -160 kJ/mol (give or take 0.02, extrapolated from higher temperatures, at 298 K, from the vapour pressure of zinc).", "Measured: volume 18.62 Å³/atom (diffraction)."], "structure": {"cell": {"a": 6.644, "b": 4.338, "c": 10.009}, "sites": [["Y", "4c", 0.2202, 0.25, 0.1601], ["Zn", "4c", 0.0845, 0.25, 0.8541], ["Zn", "4c", 0.2761, 0.25, 0.4554], ["Zn", "4c", 0.4619, 0.25, 0.8931]], "relaxed_in": "r²SCAN", "before_relaxation": {"source": "a measured one from the Crystallography Open Database", "space_group": "Pnma", "cell": {"a": 6.69, "b": 4.405, "c": 10.111}, "sites": [["Y", "4c", 0.2227, 0.25, 0.1613], ["Zn", "4c", 0.0838, 0.25, 0.8549], ["Zn", "4c", 0.2848, 0.25, 0.4501], ["Zn", "4c", 0.4638, 0.25, 0.8956]]}}, "notes_on_the_results": {"notes": ["DFT reaches this structure both by itself and after a learned potential has taken the relaxation's first steps. No distortion of lower symmetry was looked for, except any that an order of spins or orbitals brings, so the crystal may be unstable against one.", "Another structure of this formula, one built by analogy with a form of CeZn₃, in space group Cmcm, lies 2 meV per atom above the crystal, which counts as a tie, and has nearly the same volume.", "No lower state came from starting with parallel or opposed spins."]}, "run_times": {"relaxation_and_ground_state": ["r²SCAN single point, 4 runs (16 atoms): from 11 s (120 k-points, light settings) to 26 s (36 k-points, spin-polarised) on 4 vCPUs (AMD EPYC), summing to 74 s.", "r²SCAN single point, 9 runs: from 10 s to 20 s (both of those: 16 atoms, 120 k-points, spin-polarised, light settings) on 16 vCPUs (AMD EPYC), summing to 2.2 min.", "r²SCAN relaxation, 2 runs (16 atoms): 8 s (48 k-points, 5 steps) and 15 s (140 k-points, 6 steps) on 16 vCPUs (AMD EPYC).", "r²SCAN single point with band energies (16 atoms, 168 k-points, bands at 174 k-points): 20 s on 16 vCPUs (AMD EPYC).", "Together these used 51 vCPU-minutes."]}}